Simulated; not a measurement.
{"formula": "LiCd2GaSe4", "space_group": "I-4", "property": "spin–orbit splittings at the band edges", "method": {"name": "r²SCAN with spin–orbit coupling", "program": "dft", "known_error": "In our tests on 11 semiconductors with no atom heavier than tellurium, r²SCAN's split-off energies were typically 5% under the measured ones (in Carrier and Wei, arXiv:cond-mat/0403409), while its gaps are usually too narrow, and its spin splittings have had only one test against measurement (Sakano et al., arXiv:1205.3005)."}, "notes": ["The bands, and so the gap, were made self-consistent with spin–orbit coupling, with no atom moved.", "The remaining notes are on the crystal's structure and ground state.", "The gap in r²SCAN+rVV10 is typically 20 to 30% too narrow, by our tests."], "values": {"r²SCAN_gap_without_the_coupling_eV": 1.83, "r²SCAN_gap_with_the_coupling_eV": 1.71, "valence_top_at": "Γ", "conduction_bottom_at": "Γ", "valence_split_off_energy_eV": 0.37, "valence_spin_splitting_meV": 0, "valence_spin_splitting_coefficient_α_eV_Å": "under 0.05", "conduction_spin_splitting_meV": 0, "conduction_spin_splitting_coefficient_α_eV_Å": "under 0.05"}, "structure": {"cell": {"a": 5.875, "c": 11.77}, "sites": [["Li", "2a", 0, 0, 0], ["Cd", "2b", 0, 0, 0.5], ["Cd", "2c", 0, 0.5, 0.25], ["Ga", "2d", 0, 0.5, 0.75], ["Se", "8g", 0.2214, 0.2573, 0.8728]], "relaxed_in": "r²SCAN+rVV10", "starting_structure": "a calculated one from the Alexandria database"}, "ground_state": {"method": "r²SCAN+rVV10", "program": "dft", "energy_above_hull_meV_per_atom": 2, "magnetic_order": "none"}, "notes_on_the_results": {"notes": ["Without the coupling, the valence edge at Γ has three levels within 32 meV. With it, the second pair of levels there lies 20 meV lower than the first, and the third 384 meV lower. That fits one threefold level which the crystal field has split, with a split-off energy of 373 meV, though the levels' orbitals weren't examined.", "Without the coupling, the conduction edge isn't a threefold level that lies clear of the other bands, so it gets no split-off energy.", "Spins at the valence edge: the band's two branches lie within 1 meV of each other. Near Γ they have no splitting that is linear in k, or one with a coefficient under 0.05 eV Å. The fit gives about 0.022, which is too small to be resolved here.", "Spins at the conduction edge: the band's two branches lie within 1 meV of each other. Near Γ they have no splitting that is linear in k, or one with a coefficient under 0.05 eV Å. The fit gives about 0.039, which is too small to be resolved here."]}, "run_times": {"this_property": ["r²SCAN single point, 2 runs (8 atoms): 13 s (4×4×4 k-mesh) and 19 s (200 k-points) on 4 vCPUs (Intel Xeon).", "r²SCAN single point with band energies, 2 runs (8 atoms, 4×4×4 k-mesh): 20 s (bands at 3 k-points) and 22 s (bands at 62 k-points) on 4 vCPUs (Intel Xeon).", "r²SCAN+SOC single point with band energies (8 atoms, 4×4×4 k-mesh, with a search for the band edges over many further k-points): 21 s on 16 vCPUs (Intel Xeon).", "Together these used 11 vCPU-minutes."]}}